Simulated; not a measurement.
{"material": "amorphous Zr₄₃Si₂₉Y₂₈ oxide", "nominal_atomic_percent": {"O": 65.03, "Si": 10.14, "Y": 9.79, "Zr": 15.03}, "how_its_cells_were_made": "The learned potential PET-MAD-S 1.6 cooled 6 melts of about 101 atoms (starting temperature 3900 to 4400 K) at 86 to 98 K/ps, with its pressure corrected to DFT's, to 45% of their starting temperature, and then to 300 K in a few ps. VASP, in r²SCAN+rVV10 without spin, then relaxed each glass's atoms and volume at 0 K. Springs kept the hot anions from pairing. So fast a quench leaves more disorder than a real glass has, and the composition may really crystallise or unmix.", "cell": "Number 3 of 6. One cell's values scatter about the glass's.", "atoms_in_the_cell": {"O": 65, "Si": 10, "Y": 10, "Zr": 15}, "structure": {"method": "A learned potential's quench, last relaxed in r²SCAN+rVV10 by our DFT code.", "cubic_cell_side_angstrom": 10.969, "positions_angstrom": {"O": [[7.92, 1.21, 8.59], [4.49, 8.98, 3.6], [6.46, 10.67, 3.29], [6.71, 9.37, 5.3], [6.05, 10.3, 8.61], [2.83, 4.12, 1.82], [6.32, 0.99, 6.15], [1.97, 9.53, 2.96], [1.93, 8.91, 0.23], [2.79, 7.0, 3.63], [5.48, 5.33, 4.26], [1.54, 4.28, 7.96], [7.53, 5.35, 8.71], [7.56, 4.61, 5.71], [5.31, 2.34, 2.69], [2.99, 6.66, 0.31], [10.04, 5.03, 5.51], [3.95, 5.28, 8.98], [2.73, 7.87, 8.99], [5.81, 7.59, 9.03], [9.09, 6.0, 2.85], [6.78, 3.13, 9.87], [8.81, 7.53, 5.77], [0.45, 2.74, 5.99], [4.57, 9.16, 1.03], [0.89, 6.79, 1.94], [9.48, 10.52, 9.75], [1.21, 5.14, 4.12], [10.45, 3.21, 2.3], [5.37, 4.16, 6.75], [5.17, 1.97, 8.32], [2.6, 1.18, 1.28], [9.55, 1.95, 0.01], [10.62, 6.31, 7.63], [4.53, 9.01, 6.89], [8.21, 7.74, 8.28], [6.81, 1.19, 0.98], [3.22, 3.01, 9.86], [0.18, 7.71, 4.31], [9.73, 8.61, 2.15], [10.35, 1.02, 7.67], [9.53, 3.62, 7.81], [9.36, 9.95, 4.42], [7.77, 6.73, 10.82], [0.64, 1.05, 3.55], [4.59, 0.45, 10.75], [10.57, 10.92, 1.29], [6.92, 7.99, 3.11], [3.23, 10.79, 8.68], [2.93, 1.87, 6.97], [0.99, 10.2, 5.56], [6.1, 6.71, 6.5], [9.46, 4.62, 0.13], [3.53, 0.1, 5.27], [1.81, 7.32, 6.38], [0.76, 0.77, 10.03], [2.62, 2.58, 4.02], [8.64, 10.06, 7.14], [3.11, 4.98, 6.13], [7.87, 1.88, 3.49], [0.76, 3.43, 0.11], [5.42, 5.05, 0.62], [0.52, 6.73, 10.2], [8.82, 2.08, 5.85], [7.58, 3.65, 1.83]], "Si": [[9.09, 0.17, 8.28], [7.27, 6.88, 9.29], [10.09, 2.42, 6.82], [1.15, 6.64, 3.5], [6.07, 9.16, 3.78], [10.35, 0.51, 10.79], [6.85, 2.24, 2.25], [6.04, 5.27, 5.73], [1.91, 7.54, 10.34], [10.22, 3.27, 0.7]], "Y": [[4.63, 0.34, 2.01], [0.0, 4.73, 9.28], [4.39, 9.25, 9.81], [9.94, 6.88, 0.92], [8.99, 3.98, 3.86], [2.83, 8.97, 5.09], [10.66, 8.64, 6.36], [3.86, 6.84, 7.46], [3.54, 4.59, 3.87], [7.09, 2.89, 7.38]], "Zr": [[7.25, 4.61, 0.06], [6.7, 8.82, 7.25], [8.79, 7.78, 3.71], [6.32, 1.16, 9.93], [8.8, 5.87, 6.91], [1.77, 1.21, 5.32], [3.6, 3.62, 7.79], [4.47, 0.35, 7.08], [3.06, 8.23, 1.88], [2.67, 1.12, 10.14], [7.76, 0.37, 4.9], [3.64, 4.72, 0.02], [1.02, 5.33, 6.25], [1.56, 2.53, 2.29], [0.01, 10.12, 3.06]]}}, "density": {"method": "The volume that VASP's r²SCAN+rVV10 gave after the learned potential's quench.", "known_error": "It was 4% from the measured density (root mean square) in 45 oxide glasses and dense films.", "g_per_cm3": 4.5}, "thermal_conductivity": {"method": "Calculated by the harmonic theory of Allen and Feldman, in r²SCAN+rVV10 without spin, by our plane-wave PAW DFT code. That relaxed the cell's atoms again at its volume, to 0.003 eV/Å, and found its force constants by perturbation theory, at 500 eV and Γ. They were interpolated to 4×4×4 wavevectors, with the long-ranged forces of the Born charges. A mode's diffusivity sums its couplings to the others by the heat flux, and we gave that sum's delta function a Gaussian's standard deviation of 1.2 meV, which is four spacings of the lower half of the modes. The modes have Bose–Einstein statistics, and the structure is frozen at every temperature. Anharmonicity, the long free paths of sound waves, any electrons' heat and a film's interfaces are left out.", "known_error": "It usually reads low, and it failed its check on films. For about 55 bulk oxide glasses at room temperature, it gave a median 0.8 of the measured value, and 0.65 to 1.1 for eight in ten. About a quarter of those were measured as diffusivities, which we multiplied by our own heat capacities. For 19 oxide and nitride films the median was 0.8 too, but that range was 0.5 to 1.6, and it predicted the changes between one laboratory's films no better than assuming none. In–Zn and In–Ga–Zn oxides read 0.45 to 0.75, and no oxide of Hf or Zr could be checked. Other temperatures are nearly unchecked, and the cold values can be much lower still, as Si₃N₄'s was at 100 K.", "at_300_k_w_per_m_k": 0.798, "along_x_y_and_z_at_300_k_w_per_m_k": [0.786, 0.78, 0.828], "by_temperature_w_per_m_k": {"100 K": 0.413, "150 K": 0.566, "200 K": 0.672, "250 K": 0.746, "300 K": 0.798, "400 K": 0.863, "500 K": 0.901, "600 K": 0.923}}, "dielectric_response": {"method": "Perturbation theory in r²SCAN+rVV10 by our DFT code, on a shifted 2×2×2 mesh, with the ions' part from the harmonic modes at Γ. One soft mode can dominate that part in a cell.", "known_error": "These weren't themselves checked against measurements. In 356 oxide cells both constants were a median 2% above those of a method in VASP, whose static constant erred by about 25% against measured oxides. That one was 1.6 to 1.8 times too high for five of nine films with much La or Zr, and only 0.4 to 0.6 of the four highest measured constants, those of Nb₂O₅, SrTa₂O₆, LaLuO₃ and a bismuth borate.", "electronic_dielectric_constant": 3.68, "static_dielectric_constant": 16.8, "mean_born_charges_e": {"O": -2.21, "Si": 3.28, "Y": 3.8, "Zr": 4.87}}, "run_times": ["r²SCAN+rVV10 relaxation, perturbation theory with a field and Allen–Feldman sums in our DFT code (100 atoms): 434 s on 16 vCPUs (AMD EPYC)."]}